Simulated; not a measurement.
{"formula": "Ti2AlC", "space_group": "P6_3/mmc", "property": "the elastic constants, and the bulk, shear and Young's moduli, in a hybrid", "method": {"name": "small strains in a hybrid, starting from the crystal as relaxed in HSEsol", "program": "dft", "run_in": "HSEsol", "as_run": ["The DFT code strained the relaxed crystal in HSEsol. Its stresses are corrected for a coarse k-mesh by runs of r²SCAN. r²SCAN has next to no gap there, so a second coarse mesh checks that correction."], "in_general": "The crystal is strained slightly along each independent direction, in the hybrid that relaxed it and its own magnetic order. Each cell's atoms are relaxed on a coarse k-mesh, and r²SCAN's change of stress on a fine one corrects for that, except in a magnetic or correlated insulator, or where a strain nearly closes r²SCAN's gap. The moduli are Hill's means at 0 K. The DFT code relaxes the crystal and each strained cell's atoms, and gives the stresses. Our own scripts combine them and fit the constants."}, "structure": {"cell": {"a": 3.025, "c": 13.597}, "sites": [["Ti", "4f", "1/3", "2/3", 0.583], ["Al", "2c", "1/3", "2/3", 0.25], ["C", "2a", 0, 0, 0]], "relaxed_in": "HSEsol", "starting_structure": "a calculated one from the Materials Project"}, "values": {"bulk_modulus_in_GPa": 158, "shear_modulus_in_GPa": 135, "Young's_modulus_in_GPa": 315}, "notes_on_the_results": {"notes": ["The DFT code strained the relaxed crystal in HSEsol. Its stresses are corrected for a coarse k-mesh by runs of r²SCAN. r²SCAN has next to no gap there, so a second coarse mesh checks that correction.", "Elastic constants in GPa (atoms relaxed under strains of about 2%, x along a and y in the plane of a and b): C₁₁ = 357, C₁₂ = 71.6, C₁₃ = 63.9, C₃₃ = 314, C₄₄ = 129.", "A polycrystal, by Hill's mean: bulk modulus 158 GPa, shear modulus 135 GPa, Young's modulus 315 GPa, Poisson's ratio 0.17.", "With 162 k-points on the coarse mesh in place of 128, the bulk and shear moduli are 158 and 136 GPa, and single strains' stiffnesses move by up to 2%.", "Held at HSEsol's lattice and not its own, and with its atoms relaxed, r²SCAN gives a bulk modulus of 165 GPa and a shear modulus of 132 GPa."], "on_the_method": {"caveats": ["With 162 k-points on the coarse mesh in place of 128, the bulk and shear moduli are 158 and 136 GPa, and single strains' stiffnesses move by up to 2%."]}}, "run_times": {"this_calculation": ["r²SCAN relaxation in a fixed cell for the elastic constants, 5 runs (8 atoms, 2,420 k-points): from 9 s (3 steps) to 2.3 min (4 steps) on 16 vCPUs, summing to 3.7 min.", "HSEsol relaxation in a fixed cell for the elastic constants, 4 runs (8 atoms, 128 k-points, 4 steps): 39 to 83 s each on 16 vCPUs (AMD EPYC), summing to 4.1 min.", "r²SCAN single point for the elastic constants, 10 runs (8 atoms): from 4 s (128 k-points) to 18 s (2,420 k-points) on 4 vCPUs (Intel Xeon), summing to 82 s.", "r²SCAN single point for the elastic constants, 2 runs (8 atoms, 2,420 k-points): 11 to 13 s each on 16 vCPUs (AMD EPYC).", "HSEsol single point for the elastic constants, 4 runs (8 atoms, 162 k-points): 16 to 59 s each on 16 vCPUs (AMD EPYC), summing to 2.5 min.", "Together these used 3.0 vCPU-hours."]}}